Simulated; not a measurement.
{"formula": "BaPd5As3", "space_group": "Cmcm", "property": "relaxed structure and formation energy", "method": {"name": "r²SCAN", "program": "dft", "known_error": "On compounds other than oxides and halides in our tests, it missed measured formation enthalpies by 0.06 eV per atom and volumes by 1.6% on average. Its competing phases and elements may have used any of our builds. Put on one zero, their energies agreed within 0.13 meV per atom in nine of ten, but about one magnetic run in fifty ended in another state."}, "notes": ["A learned potential took the relaxation's first steps, and DFT finished it. No distortion of lower symmetry was looked for, except any that an order of spins or orbitals brings, so the crystal may be unstable against one.", "The hull is built from a list of measured and predicted phases of these elements, in the same method. Most of those were relaxed by a learned potential and then loosely by DFT, which in a few left the potential's cell as it was.", "In our tests the cohesive energies of 22 transition metals missed by 0.4 eV per atom on average, and a compound carries its elements' errors in proportion.", "The states at the Fermi level are averaged over about 0.1 eV.", "A label such as Pd1 counts that element's sites, in the structure's order.", "The formation energy is relative to bcc Ba, fcc Pd (ferromagnetic in r²SCAN, unlike the real metal; the moments lower that metal by about 10 meV per Pd atom) and black As (not its usual form).", "Our list of phases has no other structure of this formula, so none was compared."], "structure": {"cell": {"a": 4.001, "b": 13.169, "c": 12.966}, "sites": [["Ba", "4c", 0, 0.1542, 0.25], ["Pd", "4a", 0, 0, 0], ["Pd", "8f", 0, 0.2016, 0.5675], ["Pd", "8f", 0, 0.4412, 0.1453], ["As", "4c", 0, 0.8766, 0.25], ["As", "8f", 0, 0.3835, 0.5399]], "relaxed_in": "r²SCAN", "before_relaxation": {"source": "a calculated one from the Alexandria database", "space_group": "Cmcm", "cell": {"a": 4.05, "b": 13.266, "c": 13.065}, "sites": [["Ba", "4c", 0, 0.1556, 0.25], ["Pd", "4a", 0, 0, 0], ["Pd", "8f", 0, 0.2014, 0.5683], ["Pd", "8f", 0, 0.4437, 0.1455], ["As", "4c", 0, 0.8791, 0.25], ["As", "8f", 0, 0.3833, 0.539]]}}, "values": {"formation_energy_eV_per_atom": -0.675, "energy_above_hull_meV_per_atom": 0, "cohesive_energy_eV_per_atom": 4.14, "band_gap_eV": 0.0, "states_at_fermi_level_per_eV_per_atom": 0.39, "unenhanced_sommerfeld_coefficient_mJ_per_K2_per_mol_of_atoms": 0.91, "density_g_per_cm3": 8.69, "volume_Å3_per_atom": 18.98, "magnetic_order": "none", "dimensions_of_bonding": 3, "is_polar": false, "nearest_neighbours_Å": {"Pd–As": 2.42, "Ba–As": 3.42}, "neighbours": {"Ba": "7 As (4 at 3.42, 2 at 3.55 and 1 at 3.66 Å) and 8 Pd (4 at 3.63 and 4 at 3.70 Å)", "Pd1": "4 As at 2.57 Å and 6 Pd (2 at 2.80 and 4 at 2.86 Å)", "Pd2": "4 As (1 at 2.42, 1 at 2.58 and 2 at 2.68 Å) and 5 Pd (1 at 2.80, 2 at 2.93 and 2 at 2.95 Å) [PdAs₄ tetrahedron, uneven bonds, angles 96 to 122°]", "Pd3": "4 As (1 at 2.52, 2 at 2.56 and 1 at 2.68 Å) and 5 Pd (1 at 2.71, 2 at 2.86 and 2 at 2.93 Å)", "As1": "6 Pd (4 at 2.56 and 2 at 2.58 Å) and 3 Ba (2 at 3.55 and 1 at 3.66 Å)", "As2": "7 Pd at 2.42 to 2.68 Å and 2 Ba at 3.42 Å"}, "lowest_mixture_of_other_formulas": [{"formula": "BaPd2As2", "space_group": "I4/mmm", "share_of_atoms": 0.556, "formation_energy_eV_per_atom": -0.852, "structure_is_from": "the Materials Project"}, {"formula": "Pd3As", "space_group": "I-4", "share_of_atoms": 0.444, "formation_energy_eV_per_atom": -0.368, "structure_is_from": "the Materials Project"}], "energy_above_that_mixture_meV_per_atom": -38}, "notes_on_the_results": {"notes": ["Through its 7 As, Ba shares faces with 2 Ba, edges with 14 Pd, and corners with 4 Ba and 18 Pd. Through its 4 As, Pd1 shares edges with 2 Ba and 8 Pd, and corners with 4 Ba and 8 Pd (Pd–As–Pd 128 to 136°). Through its 4 As, Pd2 shares edges with 3 Ba and 5 Pd, and corners with 3 Ba and 13 Pd (Pd–As–Pd 96 to 141°). Through its 4 As, Pd3 shares edges with 3 Ba and 6 Pd, and corners with 4 Ba and 10 Pd (Pd–As–Pd 103 to 141°).", "The relaxed crystal is itself among the listed phases, one from Alexandria.", "No lower state came from starting with parallel spins."]}, "run_times": {"relaxation_and_ground_state": ["The learned potential PET-MAD, first guess at the structure, which DFT may not use (18 atoms): 13 s on 4 vCPUs (Intel Xeon).", "r²SCAN single point, 5 runs (18 atoms): from 20 s (24 k-points, spin-polarised) to 2.0 min (288 k-points) on 4 vCPUs, summing to 4.9 min.", "r²SCAN relaxation (18 atoms, 108 k-points, 5 steps): 74 s on 4 vCPUs (Intel Xeon Platinum 8175M).", "r²SCAN single point with band energies (18 atoms, 180 k-points, bands at 124 k-points): 1.8 min on 4 vCPUs (Intel Xeon 6975P-C).", "Together these used 33 vCPU-minutes."]}}